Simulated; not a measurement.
{"formula": "AgIrS2", "space_group": "R-3m", "property": "elastic stiffness", "method": {"name": "r²SCAN, from the stresses under strains of about 1% with the atoms relaxed, at 0 K", "program": "dft", "known_error": "In our tests of r²SCAN on semiconductors and insulators without moments, the bulk modulus was typically 6% from the measured one (167 crystals), and the shear modulus 4%, mostly too high (57)."}, "notes": ["The constants are the independent ones, in Voigt's notation, with x along a and y in the plane of a and b.", "The first three moduli are a polycrystal's, as Hill's means of Reuss's and Voigt's bounds, and they give the sound speeds and the Debye temperature. The hydrostatic bulk modulus is a single crystal's, in the limit of zero pressure. The minimum conductivity is Cahill's estimate of what vibrations alone would carry in the same solid fully disordered, at high temperature, and isn't the crystal's.", "An elastically stable crystal can still have unstable vibrations.", "The values leave out spin–orbit coupling.", "The remaining notes are on the crystal's structure and ground state.", "r²SCAN puts Cu's and Ag's filled d levels too high, so such a compound's gap is typically 0.6 to 1.1 eV too narrow, and can close."], "caution": "Some of these results are doubtful; see the notes after them.", "structure": {"cell": {"a": 3.571, "c": 21.307}, "sites": [["Ag", "3a", 0, 0, 0], ["Ir", "3b", 0, 0, 0.5], ["S", "6c", 0, 0, 0.1117]], "relaxed_in": "r²SCAN", "starting_structure": "a calculated one from the Alexandria database"}, "values": {"bulk_modulus_GPa": 109, "shear_modulus_GPa": 29.0, "young_modulus_GPa": 79.9, "poisson_ratio": 0.38, "elastically_stable": true, "elastic_constants_GPa": {"C11": 164, "C12": 63.3, "C13": 74.2, "C33": 251, "C44": 9.9, "C14": -1.3}, "density_g_per_cm3": 7.71, "hydrostatic_bulk_modulus_GPa": 106, "bulk_modulus_bounds_GPa": [106, 111], "shear_modulus_bounds_GPa": [19.5, 38.5], "universal_anisotropy_index": 4.9, "bulk_over_shear_modulus": 3.75, "young_moduli_along_x_y_z_GPa": [130, 130, 202], "linear_compressibilities_along_x_y_z_per_TPa": [3.84, 3.84, 1.71], "longitudinal_sound_speed_km_per_s": 4.37, "transverse_sound_speed_km_per_s": 1.94, "mean_sound_speed_km_per_s": 2.19, "debye_temperature_K": 242, "minimum_lattice_thermal_conductivity_W_per_m_K": 0.63}, "ground_state": {"method": "r²SCAN", "program": "dft", "energy_above_hull_meV_per_atom": 0, "magnetic_order": "none"}, "notes_on_the_results": {"notes": ["The crystal is so anisotropic that its polycrystal's shear modulus, and what follows from that, is only a rough guide."]}, "run_times": {"this_property": ["r²SCAN relaxation in a fixed cell for the elastic constants, 5 runs (4 atoms, 256 k-points): from 5 s (1 step) to 19 s (3 steps) on 4 vCPUs (Intel Xeon), summing to 76 s."]}}